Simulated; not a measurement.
{"formula": "Sr2AlSbSe5", "space_group": "Cmc2_1", "property": "spin–orbit splittings at the band edges", "method": {"name": "r²SCAN with spin–orbit coupling", "program": "dft", "known_error": "In our tests on 11 semiconductors with no atom heavier than tellurium, r²SCAN's split-off energies were typically 5% under the measured ones (in Carrier and Wei, arXiv:cond-mat/0403409), while its gaps are usually too narrow, and its spin splittings have had only one test against measurement (Sakano et al., arXiv:1205.3005)."}, "notes": ["The bands, and so the gap, were made self-consistent with spin–orbit coupling, with no atom moved.", "Coordinates of k are in the reciprocal axes of the conventional cell.", "The remaining notes are on the crystal's structure and ground state.", "The gap in r²SCAN+rVV10 is typically 20 to 30% too narrow, by our tests."], "structure": {"cell": {"a": 4.091, "b": 18.236, "c": 12.946}, "sites": [["Sr", "4a", 0, 0.1135, 0], ["Sr", "4a", 0, 0.1255, 0.3542], ["Al", "4a", 0, 0.4475, 0.2639], ["Sb", "4a", 0, 0.2042, 0.6499], ["Se", "4a", 0, 0.0246, 0.6668], ["Se", "4a", 0, 0.2866, 0.0016], ["Se", "4a", 0, 0.3202, 0.3137], ["Se", "4a", 0, 0.3472, 0.6753], ["Se", "4a", 0, 0.4928, 0.9242]], "relaxed_in": "r²SCAN+rVV10", "starting_structure": "a calculated one from the Alexandria database"}, "values": {"r²SCAN_gap_without_the_coupling_eV": 1.63, "r²SCAN_gap_with_the_coupling_eV": 1.55, "valence_top_at": "near k = (0.22, 0.99, 0.01)", "conduction_bottom_at": "near k = (0, 0.88, 0.31)", "valence_spin_splitting_meV": 18, "conduction_spin_splitting_meV": 5}, "ground_state": {"method": "r²SCAN+rVV10", "program": "dft", "energy_above_hull_meV_per_atom": 12, "magnetic_order": "none"}, "notes_on_the_results": {"notes": ["Without the coupling, neither edge is a threefold level that lies clear of the other bands, so no split-off energy is given.", "Spins at the valence edge: the band's two branches lie 18 meV apart, with their spins along [0 1 0]. The edge is a valley away from the k-points at which time reversal makes them meet, so it has no linear coefficient. Of such points the band comes nearest to the edge at the zone-boundary point k = (0, 1, 0), 240 meV lower, near which its branches part by 2αk, with α of 0.25 eV Å along [0 1 0], 0.15 along [1 0 0], and next to nothing at right angles to both.", "Spins at the conduction edge: the band's two branches lie 5.3 meV apart. The edge lies 0.101 Å⁻¹ from the zone-boundary point k = (0, 1, 0.5), where time reversal makes them meet, and 20 meV lower than the band there. That is more than the splitting, so the edge has been moved by something else, and no linear coefficient describes it."]}, "run_times": {"this_property": ["r²SCAN single point, 2 runs (18 atoms): 19 s (20 k-points) and 44 s (80 k-points) on 4 vCPUs (AMD EPYC).", "r²SCAN single point with band energies (18 atoms, 20 k-points, bands at 48 k-points): 21 s on 16 vCPUs (AMD EPYC).", "r²SCAN single point with band energies, 2 runs (18 atoms, 20 k-points): 28 s (bands at 8 k-points) and 38 s (bands at 18 k-points) on 4 vCPUs (AMD EPYC).", "r²SCAN+SOC single point with band energies (18 atoms, 20 k-points, with a search for the band edges over many further k-points): 2.1 min on 16 vCPUs (AMD EPYC).", "Together these used 48 vCPU-minutes."]}}